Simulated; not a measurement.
{"formula": "HfTi", "space_group": "Cmcm", "property": "optical response and colour of a metal", "method": {"name": "r²SCAN", "program": "dft", "known_error": "In our tests on 21 metals, its reflectance near 633 nm missed the measured one by 4 percentage points in the median, but by 19 to 28 in copper, TiN and AuAl₂, and in an earlier test by 38 in VN."}, "notes": ["The spectrum is that of independent particles, without local fields or spin–orbit coupling. The free electrons' damping isn't calculated, but taken as 0.1 eV. The transitions between bands are smeared by 0.1 eV, and their lifetimes, which would smooth peaks and dips, are left out.", "A reflectance is a flat surface's at normal incidence, and the colour is that of its mirror reflection in daylight. They and ε are means over polarisations. The film is free-standing and has that mean ε, and the sunlight is AM1.5G. The sphere is far smaller than the wavelength, and a value for a range is a mean over photon energy.", "These are the figures of the magnetic order that is given, and can change much with that order. The plasma energy and colour can be far off if the moments are false.", "The lowest plasmon is taken as the first energy at which ε₁ rises through zero with an ε₂ under 2, or under 5 if that zero is sharp. The strongest peak of energy loss can lie far higher. Over 8 eV ε₁ often grazes zero, so the plasmon can be many eV wide, and another zero could have counted. Its energy hasn't been tested against measurement."], "caution": "The crystal's structure or ground state is in some doubt; see the notes after the results.", "values": {"unscreened_plasma_energy_of_free_electrons_eV": 3.22, "least_unscreened_plasma_energy_over_polarisations_eV": 3.06, "polarisation_of_plasmon_and_onset": "none, as they are those of the mean ε", "lowest_plasmon_eV": 16.71, "interband_onset_eV": null, "reflectance_percent": {"450 nm": 55, "550 nm": 58, "633 nm": 61, "650 nm": 61}, "permittivity_at_633_nm": {"ε1": -3.2, "ε2": 29}, "interband_ε2": {"0.5 eV": 40, "0.75 eV": 41, "1 eV": 41, "1.25 eV": 36, "1.5 eV": 35, "2 eV": 27, "3 eV": 15, "5 eV": 6.8}, "plasmonic_quality_−ε1/ε2_at_633_nm": 0.11, "colour_CIELAB": {"L*": 81, "a*": 1, "b*": 3, "C*": 3}, "sunlight_absorbed_by_an_opaque_piece_percent": 40, "daylight_through_a_10_nm_film_percent": 19, "width_of_hyperbolic_range_eV": 0.0, "absorption_of_a_small_sphere_in_water_um2_per_um3": {"400 to 700 nm": 14, "700 to 1350 nm": 3.7}, "mean_interband_ε2_from_800_to_2500_nm": 39}, "structure": {"cell": {"a": 3.024, "b": 11.157, "c": 4.709}, "sites": [["Hf", "4c", 0, 0.1749, 0.25], ["Ti", "4c", 0, 0.4379, 0.25]], "relaxed_in": "r²SCAN", "starting_structure": "a calculated one from the Alexandria database"}, "ground_state": {"method": "r²SCAN", "program": "dft", "energy_above_hull_meV_per_atom": 33, "magnetic_order": "ferromagnetic", "kind_of_order_is_decided_in_this_method": false}, "notes_on_the_results": {"notes": ["The free electrons' plasma energy is 3.22 eV (3.3 along a, 3.3 along b and 3.1 along c). The mean ε₁ first rises through zero at 0.51 eV, but with an ε₂ of 48 that is too damped to count as a plasmon. The lowest zero that is sharp, or has little loss, is the plasmon at 16.71 eV.", "The mean ε₂ of the transitions between bands is already over 1 at 0.3 eV, the lowest energy that is looked at, so no onset is given. A clear window, in which it stays under 1 just above the plasmon, is looked for only where the plasmon lies under 5 eV.", "The absorption of a small sphere of it in water has no strong, clear peak between 0.5 and 5 eV, but rises to 78 μm² per μm³ by 5 eV. The sphere's plasmon needs ε₁ near −3.5 and a small ε₂.", "From 1.36 eV to 1.94 eV, ε₁ is negative for one polarisation and positive for another, and that is the widest of several such stretches. But to count as hyperbolic it has to be larger in size than ε₂ in both, and no such range is 0.05 eV wide. Within that stretch it comes nearest at 1.81 eV, where ε is 5.9 + 31i along a, −0.27 + 34i along b and −5.1 + 28i along c.", "The remaining notes are on the crystal's structure and ground state.", "Learned potentials relaxed some other structures of this formula and put them higher, and DFT didn't calculate them, so one may still be lower.", "The magnetic order is undecided, since the lowest states are too close to rank with confidence. DFT often gives a metal weak moments that the real one lacks, so this one's may not be real."]}, "run_times": {"this_property": ["r²SCAN single point with independent-particle optics (4 atoms, 2,520 k-points, 1,260-point k-mesh for the optics, 83 bands, k·p interpolation between the k-points, spin-polarised): 51 s on 16 vCPUs (AMD EPYC)."]}}